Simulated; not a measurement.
{"step": "Mo(NH3)I* → Mo(NH2)I* + H*", "face": "β-Mo₂N(001)", "about": "Part of a network of reactions for the thermal atomic layer deposition of Mo2N on itself. The slab was cut from the crystal at rev-vdW-DF2's lattice (a = 4.244, c = 7.987 Å), and is 10.3 Å thick, with its lowest 67% of atoms held and Mo and N outermost. In rev-vdW-DF2 it had the lowest surface energy of 12 endings with the film's own formula, of 8 low-index faces that aren't polar, each in its smallest cell. In rev-vdW-DF2's tests of this slab with Cl, CO and an adatom, a finer k-mesh than the energies' moved an energy of adsorption by up to 0.03 eV (1.3%), a wider cell (where the site was the same) by 0.01 eV (0.4%), and more held layers by 0.01 eV (0.6%), where the percentages are of those energies' mean size. In rev-vdW-DF2 3.5% of the bulk crystal's phonon modes are imaginary, down to 125i cm⁻¹, so it may distort, though this slab didn't. By that functional's static energies this ending would take up more N wherever the film is stable, so a lone fragment here binds to a face that would probably be partly covered. Vibrations are taken on a rigid slab, so by the reduced mass the stretch of a bond to one of its N, other than H's, can be a quarter or more too low. The film is taken to be this form of the crystal, though it may grow in another, or be amorphous.", "method": "Plane-wave PAW DFT in our DFT code. rev-vdW-DF2 made the structures and vibrations, from starts that learned potentials proposed, and r²SCAN+rVV10, optB88-vdW and RPBE are single points on those structures. optB88-vdW is close kin to rev-vdW-DF2, so their agreement shows little, and RPBE has no dispersion, so it binds large fragments too weakly. A star marks what is adsorbed. Each fragment is alone in its cell on a clean face, where a film that grows is crowded and rough. Energies are electronic, with no zero-point energy unless they say so. The slab is Mo72N36, with its lowest 72 atoms held, in a cell of 1.08 nm² by 27.5 Å, with a dipole correction. Its k-mesh is 2×2 shifted for structures and 3×3 shifted for energies, which are extrapolated from a Gaussian smearing of 0.2 eV. Each energy had a search for lower electronic states. rev-vdW-DF2's also tested for a magnet, and the other methods have spin only where it found one. Wavenumbers are with the slab held still, so by the reduced mass the stretch of a bond to one of its atoms is too low, by up to about half where that atom is much the lighter. Reactants and products are each at their lowest found, and apart, from runs that aren't among those timed here. Atoms count as bonded within 1.22 times the sum of their covalent radii plus 0.1 Å, and hollows of different stacking aren't told apart.", "search": "The learned potential PET-MAD began 18 scans and 40 guesses with the bonds half made, and refined the lowest, which it also tried at 24 other places. Another learned potential climbed from 32 copies of the lowest tops. DFT tried 3 of the lowest paths, and a lower one may exist. Moves between sites and conformers are taken to be faster than the step. One calculator jumped between all these structures, which is the likely cause of any warning on its trajectory's energy.", "known_errors": ["Against 15 barriers of small molecules on Ru, Rh, Ir and NiAl, derived from measurements (three are those of functionals that match molecular beams, one of them RPBE), the mean absolute error was 0.41 eV (46% of the mean size) in rev-vdW-DF2, 0.50 (55%) in r²SCAN+rVV10, 0.35 (39%) in optB88-vdW and 0.16 (18%) in RPBE. On average rev-vdW-DF2 put the 7 from the gas 0.56 eV (77%) too low, the 5 splittings on the surface 0.29 eV (31%) too low and the 3 recombinations 0.28 eV (22%) too high. In rev-vdW-DF2, 29 differences between them of over 0.2 eV (0.87 on average) were 58% off, and 86% had the right sign. So rev-vdW-DF2 missed our pass mark (0.2 eV and 25%, with differences under 50% off and 85% right in sign). RPBE met it. Trends between faces are barely tested. No measured case had a halogen, a precursor or a large ligand, or was on Mo or a silicide.", "In all 26 whole reactions that were checked against tabulated enthalpies (of metal halides, carbonyls and RuO₄), all four methods put the way from the gaseous precursor to the film too far uphill, by a mean 1.6 to 1.9 eV a molecule (47% to 57% of the mean size). Their spread doesn't show this error, and how it's shared among the steps is unknown.", "A random 162 steps were searched again on PET-MAD alone, about three times as hard and from another seed. In rev-vdW-DF2 its top was over 0.1 eV lower (about 14% of a typical barrier) in 24, and that much higher in 11. Only 10 of the lower ones were converged saddles that lead to the products, and those were at most 0.5 eV lower.", "As a test of the program alone, VASP made r²SCAN+rVV10 single points on the same structures for 1099 steps of smaller fragments without spin. Its barriers differed from our DFT code's by a mean 0.004 eV (0.6% of their mean size), and by at most 0.03."], "outcome": "The top is a saddle that was converged on DFT's forces, with a negative curvature along its mode. DFT relaxations from its two sides gave the structures before and after it. Those could stop at 0.05 eV/Å, so either may be a shelf and no true minimum.", "top_above_the_reactants_eV": {"rev-vdW-DF2": 0.78, "r²SCAN+rVV10": 0.88, "optB88-vdW": 0.75, "RPBE": 0.96, "range": "0.21 eV, 25% of their mean size (0.13 eV without RPBE)"}, "reaction_energy_eV": {"rev-vdW-DF2": -0.93, "r²SCAN+rVV10": -0.93, "optB88-vdW": -0.95, "RPBE": -0.69, "range": "0.26 eV, 30% of their mean size (0.02 eV without RPBE)", "signs": "agree"}, "rates": {"about": "By transition-state theory, at kT/h over the highest in free energy of the top and the two sides, with no tunnelling, diffusion or count of equivalent paths. Where two fragments meet, a constant is per site, and is to be multiplied by both coverages. The adsorbate's atoms vibrate harmonically on a rigid slab, with imaginary modes and those under 50 cm⁻¹ raised to that, which understates the entropy of what is loosely bound.", "°C": [200, 300, 400], "forward": {"rev-vdW-DF2_zero_point_change_to_the_top_eV": -0.17, "rev-vdW-DF2_prefactor_over_the_top_at_300_°C_per_s": "4.3e+11", "log10_rate_constant_per_s": {"rev-vdW-DF2": [5.1, 6.3, 7.1], "r²SCAN+rVV10": [4.1, 5.4, 6.3], "optB88-vdW": [5.4, 6.5, 7.3], "RPBE": [3.2, 4.6, 5.7], "range": [2.2, 1.9, 1.6], "range_without_RPBE": [1.3, 1.1, 1.0]}}, "backward": {"rev-vdW-DF2_zero_point_change_to_the_top_eV": 0.01, "rev-vdW-DF2_prefactor_over_the_top_at_300_°C_per_s": "1.7e+13", "log10_rate_constant_per_s": {"rev-vdW-DF2": [-5.1, -1.9, 0.4], "r²SCAN+rVV10": [-6.2, -2.8, -0.4], "optB88-vdW": [-5.2, -1.9, 0.4], "RPBE": [-4.6, -1.5, 0.8], "range": [1.6, 1.3, 1.2], "range_without_RPBE": [1.1, 0.9, 0.8]}}}, "in_rev-vdW-DF2": {"apart": {"Mo(NH3)I*": "Mo to 5 Mo; I to 1 Mo", "Mo(NH2)I*": "Mo to 4 Mo; I to 1 Mo; N to 1 Mo", "H*": "H to 4 Mo"}, "along_the_path": {"before": {"eV_against_the_top_on_the_structures_mesh": -0.77, "parting_N3–H6_Å": 1.02, "bonded": "Mo to 5 Mo; I to 1 Mo"}, "top": {"eV_against_the_top_on_the_structures_mesh": 0.0, "parting_N3–H6_Å": 1.33, "bonded": "Mo to 4 Mo; I to 1 Mo; N to 1 Mo; H to 1 Mo"}, "after": {"eV_against_the_top_on_the_structures_mesh": -1.66, "parting_N3–H6_Å": 3.03, "bonded": "Mo to 4 Mo; I to 1 Mo; N to 1 Mo; H to 3 Mo"}}, "at_the_top": {"bonds_to_the_slab_Å": {"Mo1–Mo(s)": [2.28, 2.81, 2.88, 2.97], "I2–Mo(s)": [2.86], "N3–Mo(s)": [2.35], "H6–Mo(s)": [1.89]}, "own_bonds_Å": {"Mo1–I2": 2.72, "Mo1–N3": 2.17, "N3–H4": 1.03, "N3–H5": 1.03, "N3–H6": 1.33}, "bader_charge_e": -0.32, "bader_charges_e": {"Mo1": 0.42, "I2": -0.46, "N3": -1.1, "H4": 0.38, "H5": 0.38, "H6": 0.06}, "work_function_eV": {"clean": 4.15, "with_it": 3.75}, "d_band_centre_of_the_bonded_atoms_when_clean_eV": -0.3, "largest_move_of_a_slab_atom_Å": 0.35, "wavenumbers_cm-1": "1131i 40 59 93 104 136 177 204 294 363 453 585 892 1121 1452 1523 3291 3389", "structure_Å": "Mo1 0.00 0.00 1.60; I2 -1.90 1.68 2.59; N3 1.39 -1.59 2.11; H4 0.98 -2.27 2.75; H5 2.24 -1.19 2.53; H6 2.05 -2.43 1.31; Mo(s) -1.69 -1.60 -0.25; Mo(s) 1.08 1.16 -0.05; Mo(s) -1.82 1.25 -0.24; Mo(s) 1.19 -1.77 -0.23"}}, "doubts": ["Some of these results are doubtful; see the notes after them."], "notes_on_the_results": {"doubts": ["Mo(NH2)I* had the program's warning on its electronic state: density in vacuum."]}, "run_times": ["a search for a fragment's poses with the learned potential PET-MAD (114 atoms): 667 s on 16 vCPUs (AMD EPYC).", "a search for a step's saddles with the learned potential PET-MAD (114 atoms): 1,726 s on 16 vCPUs (Intel Xeon).", "rev-vdW-DF2 search for a saddle and its ends in our DFT code, with the learned potential PET-MAD choosing the steps, 2 runs (114 atoms): 894 to 2,654 s each on 16 vCPUs (AMD EPYC, Intel Xeon).", "rev-vdW-DF2 relaxation of a slab in our DFT code (108 atoms): 56 s on 16 vCPUs (AMD EPYC).", "rev-vdW-DF2 single point on a slab in our DFT code, with a search for lower electronic states, 3 runs (108 to 114 atoms): 31 to 1,487 s each on 16 vCPUs (AMD EPYC, Intel Xeon).", "r²SCAN+rVV10 single point on a slab in our DFT code, with a search for lower electronic states, 2 runs (108 to 114 atoms): 227 to 829 s each on 16 vCPUs (AMD EPYC, Intel Xeon).", "optB88-vdW single point on a slab in our DFT code, with a search for lower electronic states, 2 runs (108 to 114 atoms): 80 to 95 s each on 16 vCPUs (AMD EPYC, Intel Xeon).", "RPBE single point on a slab in our DFT code, with a search for lower electronic states, 2 runs (108 to 114 atoms): 77 to 122 s each on 16 vCPUs (AMD EPYC, Intel Xeon).", "searches for saddles and their ends with a learned potential, and not DFT (114 atoms): 28 s on one shared H100.", "rev-vdW-DF2 force constants of an adsorbate by finite differences in our DFT code (114 atoms): 1,060 s on 16 vCPUs (AMD EPYC)."]}